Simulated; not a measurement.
{"formula": "Cu2ZnSnSe3S", "space_group": "P1", "property": "electronic permittivity and Born charges", "method": {"name": "HSE06 perturbation theory, with the ions held, on the structure from r²SCAN", "program": "dft", "known_error": "In our tests of HSE06 on 19 crystals without moments, the electronic permittivity was typically 2% from the measured one, and at worst 35% too low."}, "notes": ["The structure's stability wasn't tested in HSE06.", "The remaining notes are on the crystal's structure and ground state.", "The ground state's two gaps alone don't show whether spin–orbit coupling has inverted the bands.", "r²SCAN puts Cu's and Ag's filled d levels too high, so such a compound's gap is typically 0.6 to 1.1 eV too narrow, and can close."], "caution": "Some of these results are doubtful; see the notes after them.", "structure": {"cell": {"a": 5.624, "b": 5.628, "c": 6.874, "alpha": 114.06, "beta": 113.92, "gamma": 90.15}, "sites": [["Cu", "1a", 0, 0, 0], ["Cu", "1a", 0.2948, 0.7635, 0.5278], ["Zn", "1a", 0.5274, 0.4821, 0.0081], ["Sn", "1a", 0.7695, 0.2396, 0.5152], ["Se", "1a", 0.1619, 0.6408, 0.775], ["Se", "1a", 0.3737, 0.3729, 0.254], ["Se", "1a", 0.9129, 0.8533, 0.2542], ["S", "1a", 0.6445, 0.1124, 0.771]], "relaxed_in": "r²SCAN", "starting_structure": "a calculated one from the Materials Project"}, "values": {"electronic_permittivity": null, "refractive_index": null, "principal_refractive_indices": null, "birefringence": null, "reflectance_below_the_gap": null, "electronic_polarisability_Å3_per_formula_unit": null, "electronic_permittivity_tensor": null, "born_charges_e": null}, "ground_state": {"method": "r²SCAN", "program": "dft", "energy_above_hull_meV_per_atom": 16, "magnetic_order": "none"}, "notes_on_the_results": {"notes": ["The numbers that follow are only as calculated, and are too unsure to count as results. The response to a field didn't converge with the k-points of our usual mesh, and no finer one was run.", "Electronic permittivity ε∞, with the ions held: principal values of 7.87, 7.89 and 8.04, with a mean of 7.93. Well below the gap and above the vibrations, the mean gives a refractive index of 2.817, and the birefringence is 0.031.", "Born charges in e, as means over directions, with their range over an element's sites: Cu +0.91 to +0.93, Zn +2.12, Sn +3.02, Se −1.70 to −1.66, S −1.95.", "Where the gap without exact exchange is narrow or closed, as it is here, HSE06's electronic permittivity can be far off.", "Spin–orbit coupling may invert the bands, and these values, which leave it out, could then be far off."]}, "run_times": {"this_property": ["HSE06 single point (8 atoms, 4×4×4 k-mesh): 69 s on 16 vCPUs (AMD EPYC).", "HSE06 DFPT permittivity and Born charges with their ground state (8 atoms, 4×4×4 k-mesh): 14 min on 16 vCPUs (AMD EPYC).", "Together these used 4.0 vCPU-hours."]}}